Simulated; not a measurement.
{"formula": "SbAsSe3", "space_group": "Pnma", "property": "point defect", "of": {"defect": "As vacancy"}, "method": {"name": "r²SCAN+rVV10 supercell at one k-point, searched from several starting structures in PBEsol, corrected for its size, and set against HSE06's band edges", "program": "VASP 6.6.1, with our DFT code for the band edges and the permittivity, and pydefect 0.10.1 for the correction"}, "notes": ["Charges from +1 to −3 were calculated, in a supercell of 60 atoms whose images lie 9.6 Å apart. There, at one mean-value k-point, away from Γ, VASP relaxed 33 defect structures with PBEsol, and then, with r²SCAN+rVV10, the best at each charge that the defect held. A relaxation stops, often at its first step in the second functional, once it is predicted to gain under 4 meV more in the first or 8 meV in the second, and that gain is counted. One that runs out of steps may have up to 50 meV left. The size correction (after Kumagai and Oba) uses a static permittivity of 23 to 132 by axis.", "At a charge of −1 or above, the vacancy's holes can bond the anions around it in many ways. So further starting structures brought those anions together, or moved one towards the empty site. The most promising new structures, if any, were also relaxed in r²SCAN+rVV10, and count where it finds them clearly lower. A still lower one isn't ruled out.", "The remaining notes are on the crystal's structure and ground state.", "Without spin–orbit coupling, a narrow gap in r²SCAN+rVV10 of a compound of Sb, Te, Hg or Tl can be too wide as well as too narrow."], "caution": "Some of these results are doubtful; see the notes after them.", "values": {"host_band_gap_eV": 0.93, "stable_charges": [1, -3], "transition_levels": [{"charges": "+1/-3", "above_valence_band_eV": 0.4, "below_conduction_band_eV": 0.54}], "formation_energy_with_fermi_level_at_valence_band_top_eV": {"+1": 0.56, "0": 1.35, "-1": 1.53, "-2": 2.08, "-3": 2.15}, "formation_energy_with_fermi_level_in_mid_gap_eV": 0.75, "growth_for_these_energies": {"favours_the_defect": "most", "chemical_potentials_from_elements_at_0_K_eV": {"As": -0.33}, "in_equilibrium_with": ["the phases into which the crystal would decompose, in its place", "solid As₂Se₃ from the Materials Project", "solid Sb₂Se₃ from the Materials Project", "solid SbSe₂ (structure by analogy)"]}, "opposite_growth": {"chemical_potentials_from_elements_at_0_K_eV": {"As": 0.0}, "in_equilibrium_with": ["the phases into which the crystal would decompose, in its place", "elemental As"], "adds_to_formation_energy_eV": 0.33}}, "structure": {"cell": {"a": 9.62, "b": 3.872, "c": 13.866}, "sites": [["Sb", "4c", 0.0293, 0.25, 0.1361], ["As", "4c", 0.1468, 0.25, 0.555], ["Se", "4c", 0.1656, 0.25, 0.9725], ["Se", "4c", 0.2991, 0.25, 0.7099], ["Se", "4c", 0.5023, 0.25, 0.1199]], "relaxed_in": "r²SCAN+rVV10", "starting_structure": "a calculated one from the Alexandria database"}, "ground_state": {"method": "r²SCAN+rVV10", "program": "our DFT code", "energy_above_hull_meV_per_atom": 14, "magnetic_order": "none"}, "notes_on_the_results": {"notes": ["Aligned by the mean electrostatic potential, HSE06's valence-band top lies 0.14 eV below r²SCAN+rVV10's, and its conduction-band bottom 0.14 eV above r²SCAN+rVV10's, whose gap is 0.65 eV with the supercell's settings. These values leave out spin–orbit coupling, which narrows the ground state's gap by 0.03 eV. Unless it is said below, a deep level stays put while those edges move, so its depth changes by that edge's shift.", "The level (+1/−3) takes more than one electron at once (negative U), and there the charge 0 lies 0.40 eV higher, −1 lies 0.17 eV higher and −2 lies 0.33 eV higher.", "At a charge of −3, its 6 nearest Se (at first 2.57 to 2.88 Å away) move by under 0.05 Å on average. At a charge of +1, one Se atom nearby moves 2.4 Å, into the empty site, and then has 3 Se at 2.44 to 2.75 Å.", "At a charge of −1 it or the atoms near it can rearrange, but the best such structure that was found misses being stable by 0.17 eV where it comes nearest: its 6 nearest Se (at first 2.57 to 2.88 Å away) move by up to 0.1 Å outwards and 0.5 Å inwards, and two Se have formed a bond of 2.41 Å.", "These energies put the crystal 14 meV per atom above its competing phases of other formulas, which is within the functional's error, so it is taken as level with them, which narrows the chemical potentials' range or fixes them.", "With the Fermi level less than 0.22 eV below the conduction-band bottom its energy is below zero, so it would form until it had pushed the Fermi level back.", "At a charge of +1 it has in effect become Se on As's site beside a vacancy of Se. No barrier to that change was calculated, so a plain vacancy may persist, with other levels. Only the nearest neighbours are listed, so longer bonds may be left out."], "on_the_method": {"known_error": "This sort of defect wasn't checked systematically, but donors' levels deeper than 0.1 eV were 0.4 eV from measured ones on average, and anion vacancies' 0.6 eV; formation energies were 0.5 eV off for Schottky and Frenkel pairs, nearly all in halides, and a like calculation of neutral oxygen vacancies was 0.8 eV off."}}, "run_times": {"this_property": ["Our DFT code, r²SCAN single point, 2 runs (20 atoms): 14 s (20 k-points) and 42 s (72 k-points) on 4 vCPUs.", "Our DFT code, r²SCAN single point with band energies (20 atoms, 48 k-points, bands at 75 k-points): 3 s on one H100 GPU.", "Our DFT code, r²SCAN single point with band energies, 4 runs (20 atoms, 48 k-points): from 17 s (bands at 17 k-points) to 67 s (bands at 24 k-points) on 4 vCPUs, summing to 2.1 min.", "Our DFT code, HSE06 single point with band energies (20 atoms, 32 k-points, bands at 9 k-points): 10 min on 32 vCPUs (Intel Xeon).", "Our DFT code, r²SCAN single point with band energies (20 atoms, 48 k-points, bands at 4 k-points): 35 s on 4 vCPUs (Intel Xeon 6975P-C).", "Our DFT code, r²SCAN DFPT Γ-point phonons, permittivity and Born charges with their ground state (20 atoms, 72 k-points, further k-points of its own for the field's response): 14 s on one H100 GPU.", "pydefect, finite-size charge corrections, 38 runs: 2 to 4 s each on 4 vCPUs (AMD EPYC), summing to 2.0 min.", "Its runs, timed or not, include those on the perfect crystal, and any on an element, but not those behind its hull of competing phases."]}}